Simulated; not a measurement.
{"formula": "Ra5SrSe6", "space_group": "C2/m", "property": "relaxed structure and formation energy", "method": {"name": "r²SCAN+rVV10", "program": "dft", "known_error": "On compounds with a large volume per atom in our tests, it missed measured formation enthalpies by 0.06 eV per atom and volumes by 1.7% on average."}, "notes": ["A learned potential took the relaxation's first steps, and DFT finished it. No distortion of lower symmetry was looked for, except any that an order of spins or orbitals brings, so the crystal may be unstable against one.", "The values with spin–orbit coupling rest on a further run, with no atom moved. All the others leave it out.", "The hull is built from a list of measured and predicted phases of these elements, in the same method. Most of those were relaxed by a learned potential and then loosely by DFT, which in a few left the potential's cell as it was.", "A label such as Ra1 counts that element's sites, in the structure's order.", "The formation energy is relative to bcc Ra, fcc Sr (ferromagnetic in r²SCAN+rVV10, unlike the real metal; the moments lower that metal by about 8 meV per Sr atom) and trigonal Se.", "Our list of phases has no other structure of this formula, so none was compared.", "Nearly all the compounds of Ra from which the hull is built are copies of like elements' compounds, so a missing competing phase is likelier than usual.", "Radium has no stable isotope, so this crystal is radioactive.", "The gap in r²SCAN+rVV10 is typically 20 to 30% too narrow, by our tests.", "With spin–orbit coupling a gap in r²SCAN+rVV10 is usually too narrow, so it needn't be nearer the real one than the gap without."], "values": {"formation_energy_eV_per_atom": -2.256, "energy_above_hull_meV_per_atom": 18, "cohesive_energy_eV_per_atom": 4.47, "band_gap_eV": 2.51, "gap_is_direct": false, "least_direct_gap_eV": 2.6, "density_g_per_cm3": 6.18, "volume_Å3_per_atom": 37.88, "magnetic_order": "none", "formation_energy_with_spin_orbit_eV_per_atom": -2.256, "band_gap_with_spin_orbit_eV": 2.36, "least_direct_gap_with_spin_orbit_eV": 2.38, "dimensions_of_bonding": 3, "is_polar": false, "nearest_neighbours_Å": {"Sr–Se": 3.24, "Ra–Se": 3.35}, "neighbours": {"Ra1": "6 Se (4 at 3.35 and 2 at 3.48 Å) [RaSe₆ octahedron, angles 86 to 94°]", "Ra2": "6 Se (2 at 3.35, 2 at 3.36 and 2 at 3.46 Å) [RaSe₆ octahedron, angles 86 to 92°]", "Ra3": "6 Se at 3.37 Å [RaSe₆ octahedron, angles 86 to 92°]", "Sr": "6 Se at 3.24 Å [SrSe₆ octahedron]", "Se1": "1 Sr at 3.24 Å and 5 Ra (2 at 3.36, 2 at 3.37 and 1 at 3.48 Å)", "Se2": "1 Sr at 3.24 Å and 5 Ra (2 at 3.35, 2 at 3.37 and 1 at 3.46 Å)"}, "lowest_mixture_of_other_formulas": [{"formula": "RaSe", "space_group": "Fm-3m", "share_of_atoms": 0.833, "formation_energy_eV_per_atom": -2.251, "structure_is_by_analogy": true}, {"formula": "SrSe", "space_group": "Fm-3m", "share_of_atoms": 0.167, "formation_energy_eV_per_atom": -2.388, "structure_is_from": "the Materials Project"}], "energy_above_that_mixture_meV_per_atom": 18}, "structure": {"cell": {"a": 8.231, "b": 14.25, "c": 8.222, "beta": 109.51}, "sites": [["Ra", "2a", 0, 0, 0], ["Ra", "4g", 0, 0.3322, 0], ["Ra", "4h", 0, 0.1663, 0.5], ["Sr", "2d", 0, 0.5, 0.5], ["Se", "4i", 0.2607, 0, 0.7433], ["Se", "8j", 0.2412, 0.3396, 0.7425]], "relaxed_in": "r²SCAN+rVV10", "before_relaxation": {"source": "a guess, made by putting other elements into another crystal's structure, with its cell estimated from like compounds, by learned potentials and a fit to DFT's volumes", "space_group": "C2/m", "cell": {"a": 8.288, "b": 14.345, "c": 8.265, "beta": 109.56}, "sites": [["Ra", "2a", 0, 0, 0], ["Ra", "4g", 0, 0.3331, 0], ["Ra", "4h", 0, 0.1663, 0.5], ["Sr", "2d", 0, 0.5, 0.5], ["Se", "4i", 0.2626, 0, 0.7446], ["Se", "8j", 0.2391, 0.341, 0.7404]]}}, "notes_on_the_results": {"notes": ["Through their 6 Se, Ra1 and Ra2 each share edges with 10 Ra and 2 Sr, and corners with 4 Ra (Ra–Se–Ra 176°) and 2 Sr. Through its 6 Se, Ra3 shares edges with 9 Ra and 3 Sr, and corners with 6 Ra (Ra–Se–Ra 176°). Through its 6 Se, Sr shares edges with 12 Ra, and corners with 6 Ra.", "The relaxed crystal is itself among the listed phases, one built by analogy with a form of Ba₅SrSe₆.", "No moments survive from a start with parallel spins.", "The band gap is indirect, from Γ to the zone-boundary point k = (0, 1, 0). The least direct gap lies at the zone-boundary point k = (0.5, 0.5, −0.5). Here k is in the reciprocal axes of the conventional cell."]}, "run_times": {"relaxation_and_ground_state": ["The learned potential PET-MAD, first guess at the structure, which DFT may not use (12 atoms): 11 s on 4 vCPUs (Intel Xeon).", "r²SCAN+rVV10 single point, 2 runs (12 atoms): 54 s (20 k-points) and 2.3 min (3×3×3 k-mesh, spin-polarised) on 4 vCPUs (Intel Xeon).", "r²SCAN+rVV10 relaxation, 2 runs (12 atoms): 71 s (100 k-points, 2 steps) and 1.9 min (3×3×3 k-mesh, 8 steps) on 16 vCPUs (Intel Xeon).", "r²SCAN+rVV10 single point with band energies, 2 runs (12 atoms, 3×3×3 k-mesh): 24 s (bands at 47 k-points) and 31 s (bands at 75 k-points) on 16 vCPUs (Intel Xeon).", "r²SCAN+rVV10 single point with band energies (12 atoms, 3×3×3 k-mesh, bands at 17 k-points): 97 s on 4 vCPUs (Intel Xeon).", "r²SCAN+rVV10+SOC single point with band energies, 2 runs (12 atoms, 20 k-points): 2.1 min (bands at 10 k-points) and 55 min (with a search for the band edges over many further k-points) on 16 vCPUs (Intel Xeon).", "Together these used 17 vCPU-hours."]}}